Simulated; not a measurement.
{"formula": "SrWO4", "space_group": "I4_1/a", "property": "the optical frequencies, with the atoms that move in each", "method": {"name": "lattice dynamics at Γ, starting from the crystal as relaxed in LAK", "program": "VASP 6.6.1", "run_in": "LAK", "as_run": ["VASP calculated the vibrations at Γ from displacements in LAK, for the relaxed crystal."], "in_general": "The harmonic frequencies at the zone centre of the primitive cell are calculated in the ground state's own method and magnetic order, for a metal or an insulator. They leave out the longitudinal shift, anharmonicity and the rest of the zone, so they can't show that a crystal is stable. Against 15 or more crystals' measurements, r²SCAN's and HSE06's highest frequency was typically 2 or 3% off, more if soft. Our DFT code gives the force constants, or VASP the forces on displaced atoms, from which our own scripts take them. The scripts impose the crystal's symmetry and the acoustic sum rule, and find the modes."}, "notes": ["VASP calculated the vibrations at Γ from displacements in LAK, for the relaxed crystal."], "structure": {"origin_choice": 2, "cell": {"a": 5.457, "c": 12.033}, "sites": [["Sr", "4a", 0, 0.25, 0.125], ["W", "4b", 0, 0.25, 0.625], ["O", "16f", 0.1395, 0.0145, 0.7072]], "relaxed_in": "LAK", "starting_structure": "a calculated one from the Materials Project"}, "values": {"lowest_optical_vibration_at_Γ_in_cm⁻¹": 82, "highest_vibration_at_Γ_without_the_longitudinal_shift_in_cm⁻¹": 935}, "notes_on_the_results": {"notes": ["Optical vibrations at Γ in cm⁻¹, each with the element that has the largest share of its kinetic energy: 82 (78% W), 104 (×2, 66% W), 139 (×2, 80% Sr), 140 (×2, 70% O), 147 (71% Sr), 162 (×2, 45% Sr), 171 (91% Sr), 197 (100% O), 243 (×2, 91% O), 244 (100% O), 260 (90% O), 312 (×2, 90% O), 339 (100% O), 340 (99% O), 376 (96% O), 383 (×2, 95% O), 412 (98% O), 414 (100% O), 800 (90% O), 802 (×2, 88% O), 808 (×2, 88% O), 842 (88% O), 933 (100% O), 935 (100% O). In a polar crystal these are the transverse frequencies.", "Each element's frequency in cm⁻¹, if one of its atoms moved in every primitive cell, all in step, with the other atoms held, as a root mean square over sites and directions: Sr 144, W 303 and O 529. The root mean square of all the frequencies at Γ, with the three acoustic ones as zero, is 453 cm⁻¹."]}, "run_times": {"this_calculation": ["VASP, LAK forces in one displaced cell for Γ phonons, 10 runs (12 atoms, 75 k-points): 91 s to 2.7 min each on 16 vCPUs (AMD EPYC), summing to 22 min."]}}